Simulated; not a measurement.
{"formula": "Sr(OH)2", "space_group": "Pnma", "property": "relaxed structure and ground state", "method": {"name": "PBEsol", "program": "dft", "in_general": "The crystal is relaxed with density functional theory in a plane-wave PAW code, using PBEsol, a GGA functional, with spin. DFT starts from a learned potential's guess (PET-MAD or PET-OMat) where that lies near the starting structure, and from the starting structure too where the guess goes far. A few collinear magnetic orders are tried wherever a moment survives, and the relaxation keeps the starting symmetry unless such an order lowers it. All this is at 0 K, for perfectly ordered crystals, without zero-point energy, spin–orbit coupling, a Hubbard U or long-range dispersion forces."}, "structure": {"cell": {"a": 9.783, "b": 3.88, "c": 5.922}, "sites": [["Sr", "4c", 0.1584, 0.25, 0.1044], ["O", "4c", 0.3758, 0.25, 0.8786], ["O", "4c", 0.3938, 0.25, 0.3469], ["H", "4c", 0.4052, 0.25, 0.1803], ["H", "4c", 0.4755, 0.25, 0.8719]], "relaxed_in": "PBEsol", "starting_structure": "a calculated one from the Materials Project", "before_relaxation": {"space_group": "Pnma", "cell": {"a": 9.838, "b": 3.913, "c": 6.011}, "sites": [["Sr", "4c", 0.1595, 0.25, 0.1024], ["O", "4c", 0.3752, 0.25, 0.8731], ["O", "4c", 0.3937, 0.25, 0.3457], ["H", "4c", 0.4079, 0.25, 0.1849], ["H", "4c", 0.4735, 0.25, 0.8713]]}}, "values": {"volume_Å3_per_atom": 11.24, "density_g_per_cm3": 3.59, "formation_energy_eV_per_atom": -1.909, "band_gap_eV": 4.14, "least_direct_gap_eV": 4.35, "magnetic_order": "none"}, "notes_on_the_results": {"notes": ["Relaxed Sr(OH)₂: space group Pnma, 20 atoms in the primitive cell, 11.24 Å³ per atom, 3.59 g/cm³", "Neighbours: Sr has 7 O at 2.51 to 2.71 Å. O1 has 1 H at 0.98 Å and 3 Sr (1 at 2.51 and 2 at 2.55 Å). O2 has 1 H at 0.99 Å and 4 Sr (2 at 2.52, 1 at 2.60 and 1 at 2.71 Å). H1 has 1 O at 0.99 Å, and faces 1 O at 1.81 Å (O–H···O 164°). H2 has 1 O at 0.98 Å, and faces 2 O at 2.66 Å (O–H···O 120°). The shortest Sr–Sr distance is 3.86 Å.", "Formation energy: −1.909 eV per atom, from fcc Sr (space group Fm-3m), O₂ molecules and H₂ molecules.", "Magnetism: no moments survive from a start with parallel spins.", "Band gap (PBEsol): 4.14 eV, indirect, from the zone-boundary point k = (0, 0, 0.5) to Γ. The least direct gap is 4.35 eV, at Γ. Here k is in the reciprocal axes of the conventional cell."]}, "run_times": {"this_calculation": ["PBEsol single point, 2 runs (20 atoms): 5 s (40 k-points, spin-polarised) and 6 s (168 k-points) on 4 vCPUs (AMD EPYC).", "PBEsol relaxation (20 atoms, 40 k-points, 9 steps): 8 s on 4 vCPUs (AMD EPYC).", "PBEsol single point with band energies (20 atoms, 40 k-points, bands at 84 k-points): 5 s on 16 vCPUs (AMD EPYC).", "PBEsol single point with band energies, 2 runs (20 atoms, 40 k-points): 5 s (bands at 15 k-points) and 5 s (bands at 7 k-points) on 4 vCPUs (AMD EPYC).", "Together these used 3.3 vCPU-minutes."]}}